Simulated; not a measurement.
{"formula": "Fr2YbAgF6", "space_group": "Fm-3m", "property": "magnetic ground state among collinear orders", "method": {"name": "r²SCAN", "program": "dft", "known_error": "On compounds of Ce, Yb and the actinides in our tests, it told rightly whether a magnet has a net moment or is an antiferromagnet in 29 of 41, and gave moments to 30 of 43 that have no magnetic order."}, "notes": ["The moments are spins alone, and a site's is that within a sphere whose radius is about 0.4 of its atom's shortest bond.", "r²SCAN binds trivalent Yb too weakly, by about 0.6 eV for each Yb atom beyond its usual error, and divalent YbCl₂ by 0.4, in our tests against measurement. It also puts Yb's filled 4f levels too high, which narrows the gap of a compound of divalent Yb or closes it.", "Beside the open 4f shell of trivalent Ce, Eu or Yb, the gap in r²SCAN usually opens at the 4f levels, and was 4 to 8 times too narrow in our tests on five oxides."], "caution": "Some of these results are doubtful; see the notes after them.", "structure": {"cell": {"a": 9.234}, "sites": [["Fr", "8c", 0.25, 0.25, 0.25], ["Ag", "4a", 0, 0, 0], ["Yb", "4b", 0.5, 0.5, 0.5], ["F", "24e", 0.2676, 0, 0]], "relaxed_in": "r²SCAN", "starting_structure": "a guess, made by putting other elements into another crystal's structure, with its cell estimated from like compounds, by learned potentials and a fit to DFT's volumes"}, "values": {"magnetic_order": "ferromagnetic", "kind_of_order_is_decided_in_this_method": false, "net_moment_μB_per_formula_unit": 1.0, "magnetisation_T": 0.059, "site_moments_μB": {"Yb": 0.94}, "list_of_orders": [{"order": "spins opposed in half of the Yb–Yb pairs at 6.53 Å", "energy_meV_per_magnetic_atom": -0.2}, {"order": "spins opposed in 2/3 of the Yb–Yb pairs at 6.53 Å", "energy_meV_per_magnetic_atom": -0.1}, {"order": "parallel spins", "energy_meV_per_magnetic_atom": 0}, {"order": "spins opposed in 1/3 of the Yb–Yb pairs at 6.53 Å", "energy_meV_per_magnetic_atom": 0.1}]}, "ground_state": {"method": "r²SCAN", "program": "dft", "energy_above_hull_meV_per_atom": null}, "notes_on_the_results": {"notes": ["By their coarse meshes of k-points, the list's energies can be several meV off.", "The lowest orders that were compared lie within 1 meV per magnetic atom of each other, so in this method the crystal would order only below about 10 K, if at all, unless other pairs of spins couple more strongly.", "The magnetic order is undecided, since the lowest states are too close to rank with confidence. One of them has opposed spins and no net moment, and the values are for another.", "This is the lowest state found from seven collinear starts. The list's distances and energies, per Yb, are from rougher runs with fewer k-points, on the structure relaxed from parallel spins. The differences below zero are too small for those runs to tell, and the lowest had no final run. The list leaves out the state without moments, which lies at +706.", "An order of the f orbitals shifts atoms by up to 0.02 Å, which is averaged out in the structure that is given.", "The f electrons can settle in several states here, and a plain start needn't reach the lowest. So after a first relaxation and search of the magnetic orders, the DFT code searched for it, on coarse settings and with no symmetry imposed. The r²SCAN structure and order were then found again, starting from that search's orbitals, which may have less symmetry than the structure that is given. A lower state may still exist, as in a larger cell. The starts and orders that this record tells of are the second search's. Each search of the orbitals was also tried with a negligible U, of 10⁻⁶ eV, which can change where it ends. The crystal isn't compared with competing phases, since their orbitals weren't searched in that way. The ground state wasn't run with spin–orbit coupling, since such a run can't be started from chosen orbitals here."]}}